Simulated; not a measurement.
{"series": "Core levels after adsorption of tBuOH on hydroxylated amorphous oxides", "what_changes": "the oxide", "about": "These values are gathered from the members' own records, and the series may have further members that aren't given here. A pair of members is compared in the methods that have both. The methods disagree on it if two put it in opposite orders, each by more than any stated margin, and it's otherwise too close to tell if one is within that margin. Signs are counted likewise. A percentage is null where the mean size is within the margin. Agreement between methods doesn't show that they're right.", "quantities": [{"quantity": "O 1s binding energy from the clean face's vacuum level, in eV", "methods_and_checks": ["Plane-wave PAW DFT in VASP 6.6.1, as the difference of total energies with and without a core hole, corrected on a surface for the hole's periodic images. Each functional takes the same structure, which r²SCAN+rVV10 in our DFT code relaxed, mostly from a learned potential's proposal. Each element's binding energies are tied to one measured line, so the functionals' agreement on their size shows little, and it's their changes between members that test them. The runs have a frozen core, and on our test molecules r²SCAN's 2p shifts of Al, Si, P and S were on average 6 to 7% larger than all-electron PySCF's, by up to 0.6 eV, and some metals' were off by as large a share or more. A small shift whose initial- and final-state parts nearly cancel can be off by a larger one. A member with unlike atoms of an element gives the sort that its note names. Unless the quantity names an element, that atom can be of another element from one member to the next, as the one that binds comes first. Outside metals each face has its own zero, its vacuum level, so a change of binding energy between faces includes that of their potentials, and spectra wouldn't show it as it stands. Members can differ in their site and coverage, and their own records have the known errors."], "members": [{"member": "amorphous Al₂O₃ with 7.2 OH per nm²", "note": "1s of O in tBuOH, bonded to H and C, and to Al of the surface", "r²SCAN": 539.28, "HSE06": 539.29, "PBEsol": 539.24}, {"member": "amorphous SiO₂ with 4.1 OH per nm²", "note": "1s of O in tBuOH (which has no bond to the surface), bonded to H and C; its sort is unchecked against measurements", "r²SCAN": 538.72, "HSE06": 538.71, "PBEsol": 538.74}, {"member": "amorphous HfO₂ with 6.7 OH per nm²", "note": "1s of O in tBuOH, bonded to H and C, and to Hf of the surface; its sort is unchecked against measurements", "r²SCAN": 537.97, "HSE06": 537.99, "PBEsol": 537.92}], "agreement": {"margin": 0.1, "all methods": {"on_each_member's_sign": {"agree": 3, "disagree": 0}, "on_each_pair's_order": {"agree": 3, "disagree": 0}}, "HSE06 against r²SCAN": {"on_each_member's_sign": {"agree": 3, "disagree": 0}, "on_each_pair's_order": {"agree": 3, "disagree": 0}, "mean_difference": 0.00667, "mean_absolute_difference_as_percent_of_the_mean_size": 0.0, "mean_absolute_difference_in_changes_between_members_as_percent_of_their_mean_size": 2.3}, "PBEsol against r²SCAN": {"on_each_member's_sign": {"agree": 3, "disagree": 0}, "on_each_pair's_order": {"agree": 3, "disagree": 0}, "mean_difference": -0.0233, "mean_absolute_difference_as_percent_of_the_mean_size": 0.0, "mean_absolute_difference_in_changes_between_members_as_percent_of_their_mean_size": 5.3}}}, {"quantity": "shift from free tBuOH's O bonded to H and C, in eV", "methods_and_checks": ["Plane-wave PAW DFT in VASP 6.6.1, as the difference of total energies with and without a core hole, corrected on a surface for the hole's periodic images. Each functional takes the same structure, which r²SCAN+rVV10 in our DFT code relaxed, mostly from a learned potential's proposal. Each element's binding energies are tied to one measured line, so the functionals' agreement on their size shows little, and it's their changes between members that test them. The runs have a frozen core, and on our test molecules r²SCAN's 2p shifts of Al, Si, P and S were on average 6 to 7% larger than all-electron PySCF's, by up to 0.6 eV, and some metals' were off by as large a share or more. A small shift whose initial- and final-state parts nearly cancel can be off by a larger one. A member with unlike atoms of an element gives the sort that its note names. Unless the quantity names an element, that atom can be of another element from one member to the next, as the one that binds comes first. Outside metals each face has its own zero, its vacuum level, so a change of binding energy between faces includes that of their potentials, and spectra wouldn't show it as it stands. Members can differ in their site and coverage, and their own records have the known errors."], "members": [{"member": "amorphous Al₂O₃ with 7.2 OH per nm²", "note": "1s of O in tBuOH, bonded to H and C, and to Al of the surface; counted from free tBuOH's O bonded to H and C", "r²SCAN": 1.0, "HSE06": 1.02, "PBEsol": 0.9}, {"member": "amorphous SiO₂ with 4.1 OH per nm²", "note": "1s of O in tBuOH (which has no bond to the surface), bonded to H and C; counted from free tBuOH's O bonded to H and C; its sort is unchecked against measurements", "r²SCAN": 0.44, "HSE06": 0.44, "PBEsol": 0.4}, {"member": "amorphous HfO₂ with 6.7 OH per nm²", "note": "1s of O in tBuOH, bonded to H and C, and to Hf of the surface; counted from free tBuOH's O bonded to H and C; its sort is unchecked against measurements", "r²SCAN": -0.3, "HSE06": -0.28, "PBEsol": -0.42}], "agreement": {"margin": 0.1, "all methods": {"on_each_member's_sign": {"agree": 3, "disagree": 0}, "on_each_pair's_order": {"agree": 3, "disagree": 0}}, "HSE06 against r²SCAN": {"on_each_member's_sign": {"agree": 3, "disagree": 0}, "on_each_pair's_order": {"agree": 3, "disagree": 0}, "mean_difference": 0.0133, "mean_absolute_difference_as_percent_of_the_mean_size": 2.3, "mean_absolute_difference_in_changes_between_members_as_percent_of_their_mean_size": 1.5}, "PBEsol against r²SCAN": {"on_each_member's_sign": {"agree": 3, "disagree": 0}, "on_each_pair's_order": {"agree": 3, "disagree": 0}, "mean_difference": -0.0867, "mean_absolute_difference_as_percent_of_the_mean_size": 14.9, "mean_absolute_difference_in_changes_between_members_as_percent_of_their_mean_size": 6.2}}}, {"quantity": "C 1s binding energy from the clean face's vacuum level, in eV", "methods_and_checks": ["Plane-wave PAW DFT in VASP 6.6.1, as the difference of total energies with and without a core hole, corrected on a surface for the hole's periodic images. Each functional takes the same structure, which r²SCAN+rVV10 in our DFT code relaxed, mostly from a learned potential's proposal. Each element's binding energies are tied to one measured line, so the functionals' agreement on their size shows little, and it's their changes between members that test them. The runs have a frozen core, and on our test molecules r²SCAN's 2p shifts of Al, Si, P and S were on average 6 to 7% larger than all-electron PySCF's, by up to 0.6 eV, and some metals' were off by as large a share or more. A small shift whose initial- and final-state parts nearly cancel can be off by a larger one. A member with unlike atoms of an element gives the sort that its note names. Unless the quantity names an element, that atom can be of another element from one member to the next, as the one that binds comes first. Outside metals each face has its own zero, its vacuum level, so a change of binding energy between faces includes that of their potentials, and spectra wouldn't show it as it stands. Members can differ in their site and coverage, and their own records have the known errors."], "members": [{"member": "amorphous Al₂O₃ with 7.2 OH per nm²", "note": "1s of C in tBuOH, bonded to O and 3 C", "r²SCAN": 292.83, "HSE06": 292.96, "PBEsol": 292.83}, {"member": "amorphous SiO₂ with 4.1 OH per nm²", "note": "1s of C in tBuOH (which has no bond to the surface), bonded to O and 3 C; its sort is unchecked against measurements", "r²SCAN": 292.33, "HSE06": 292.41, "PBEsol": 292.37}, {"member": "amorphous HfO₂ with 6.7 OH per nm²", "note": "1s of C in tBuOH, bonded to O and 3 C; its sort is unchecked against measurements", "r²SCAN": 291.88, "HSE06": 292.0, "PBEsol": 291.88}], "agreement": {"margin": 0.1, "all methods": {"on_each_member's_sign": {"agree": 3, "disagree": 0}, "on_each_pair's_order": {"agree": 3, "disagree": 0}}, "HSE06 against r²SCAN": {"on_each_member's_sign": {"agree": 3, "disagree": 0}, "on_each_pair's_order": {"agree": 3, "disagree": 0}, "mean_difference": 0.11, "mean_absolute_difference_as_percent_of_the_mean_size": 0.0, "mean_absolute_difference_in_changes_between_members_as_percent_of_their_mean_size": 5.3}, "PBEsol against r²SCAN": {"on_each_member's_sign": {"agree": 3, "disagree": 0}, "on_each_pair's_order": {"agree": 3, "disagree": 0}, "mean_difference": 0.0133, "mean_absolute_difference_as_percent_of_the_mean_size": 0.0, "mean_absolute_difference_in_changes_between_members_as_percent_of_their_mean_size": 4.2}}}, {"quantity": "shift from free tBuOH's C bonded to O and 3 C, in eV", "methods_and_checks": ["Plane-wave PAW DFT in VASP 6.6.1, as the difference of total energies with and without a core hole, corrected on a surface for the hole's periodic images. Each functional takes the same structure, which r²SCAN+rVV10 in our DFT code relaxed, mostly from a learned potential's proposal. Each element's binding energies are tied to one measured line, so the functionals' agreement on their size shows little, and it's their changes between members that test them. The runs have a frozen core, and on our test molecules r²SCAN's 2p shifts of Al, Si, P and S were on average 6 to 7% larger than all-electron PySCF's, by up to 0.6 eV, and some metals' were off by as large a share or more. A small shift whose initial- and final-state parts nearly cancel can be off by a larger one. A member with unlike atoms of an element gives the sort that its note names. Unless the quantity names an element, that atom can be of another element from one member to the next, as the one that binds comes first. Outside metals each face has its own zero, its vacuum level, so a change of binding energy between faces includes that of their potentials, and spectra wouldn't show it as it stands. Members can differ in their site and coverage, and their own records have the known errors."], "members": [{"member": "amorphous Al₂O₃ with 7.2 OH per nm²", "note": "1s of C in tBuOH, bonded to O and 3 C; counted from free tBuOH's C bonded to O and 3 C", "r²SCAN": 0.63, "HSE06": 0.67, "PBEsol": 0.52}, {"member": "amorphous SiO₂ with 4.1 OH per nm²", "note": "1s of C in tBuOH (which has no bond to the surface), bonded to O and 3 C; counted from free tBuOH's C bonded to O and 3 C; its sort is unchecked against measurements", "r²SCAN": 0.12, "HSE06": 0.13, "PBEsol": 0.06}, {"member": "amorphous HfO₂ with 6.7 OH per nm²", "note": "1s of C in tBuOH, bonded to O and 3 C; counted from free tBuOH's C bonded to O and 3 C; its sort is unchecked against measurements", "r²SCAN": -0.32, "HSE06": -0.28, "PBEsol": -0.43}], "agreement": {"margin": 0.1, "all methods": {"on_each_member's_sign": {"agree": 2, "disagree": 0, "too_close_to_tell": 1}, "on_each_pair's_order": {"agree": 3, "disagree": 0}}, "HSE06 against r²SCAN": {"on_each_member's_sign": {"agree": 3, "disagree": 0}, "on_each_pair's_order": {"agree": 3, "disagree": 0}, "mean_difference": 0.03, "mean_absolute_difference_as_percent_of_the_mean_size": 8.4, "mean_absolute_difference_in_changes_between_members_as_percent_of_their_mean_size": 3.2}, "PBEsol against r²SCAN": {"on_each_member's_sign": {"agree": 2, "disagree": 0, "too_close_to_tell": 1}, "on_each_pair's_order": {"agree": 3, "disagree": 0}, "mean_difference": -0.0933, "mean_absolute_difference_as_percent_of_the_mean_size": 26.2, "mean_absolute_difference_in_changes_between_members_as_percent_of_their_mean_size": 5.3}}}, {"quantity": "shift from free tBuOH's C bonded to 3 H and C, in eV", "methods_and_checks": ["Plane-wave PAW DFT in VASP 6.6.1, as the difference of total energies with and without a core hole, corrected on a surface for the hole's periodic images. Each functional takes the same structure, which r²SCAN+rVV10 in our DFT code relaxed, mostly from a learned potential's proposal. Each element's binding energies are tied to one measured line, so the functionals' agreement on their size shows little, and it's their changes between members that test them. The runs have a frozen core, and on our test molecules r²SCAN's 2p shifts of Al, Si, P and S were on average 6 to 7% larger than all-electron PySCF's, by up to 0.6 eV, and some metals' were off by as large a share or more. A small shift whose initial- and final-state parts nearly cancel can be off by a larger one. A member with unlike atoms of an element gives the sort that its note names. Unless the quantity names an element, that atom can be of another element from one member to the next, as the one that binds comes first. Outside metals each face has its own zero, its vacuum level, so a change of binding energy between faces includes that of their potentials, and spectra wouldn't show it as it stands. Members can differ in their site and coverage, and their own records have the known errors."], "members": [{"member": "amorphous Al₂O₃ with 7.2 OH per nm²", "note": "1s of C in tBuOH, bonded to 3 H and C; counted from free tBuOH's C bonded to 3 H and C", "r²SCAN": 0.26, "HSE06": 0.28, "PBEsol": 0.17}, {"member": "amorphous SiO₂ with 4.1 OH per nm²", "note": "1s of C in tBuOH (which has no bond to the surface), bonded to 3 H and C; counted from free tBuOH's C bonded to 3 H and C; its sort is unchecked against measurements", "r²SCAN": -0.06, "HSE06": -0.08, "PBEsol": -0.12}, {"member": "amorphous HfO₂ with 6.7 OH per nm²", "note": "1s of C in tBuOH, bonded to 3 H and C; counted from free tBuOH's C bonded to 3 H and C; its sort is unchecked against measurements", "r²SCAN": -0.72, "HSE06": -0.69, "PBEsol": -0.83}], "agreement": {"margin": 0.1, "all methods": {"on_each_member's_sign": {"agree": 2, "disagree": 0, "too_close_to_tell": 1}, "on_each_pair's_order": {"agree": 3, "disagree": 0}}, "HSE06 against r²SCAN": {"on_each_member's_sign": {"agree": 2, "disagree": 0, "too_close_to_tell": 1}, "on_each_pair's_order": {"agree": 3, "disagree": 0}, "mean_difference": 0.01, "mean_absolute_difference_as_percent_of_the_mean_size": 6.7, "mean_absolute_difference_in_changes_between_members_as_percent_of_their_mean_size": 5.1}, "PBEsol against r²SCAN": {"on_each_member's_sign": {"agree": 2, "disagree": 0, "too_close_to_tell": 1}, "on_each_pair's_order": {"agree": 3, "disagree": 0}, "mean_difference": -0.0867, "mean_absolute_difference_as_percent_of_the_mean_size": 25.0, "mean_absolute_difference_in_changes_between_members_as_percent_of_their_mean_size": 5.1}}}, {"quantity": "shift from the substrate's own line, of a surface atom that the species has changed, in eV", "methods_and_checks": ["Plane-wave PAW DFT in VASP 6.6.1, as the difference of total energies with and without a core hole, corrected on a surface for the hole's periodic images. Each functional takes the same structure, which r²SCAN+rVV10 in our DFT code relaxed, mostly from a learned potential's proposal. Each element's binding energies are tied to one measured line, so the functionals' agreement on their size shows little, and it's their changes between members that test them. The runs have a frozen core, and on our test molecules r²SCAN's 2p shifts of Al, Si, P and S were on average 6 to 7% larger than all-electron PySCF's, by up to 0.6 eV, and some metals' were off by as large a share or more. A small shift whose initial- and final-state parts nearly cancel can be off by a larger one. A member with unlike atoms of an element gives the sort that its note names. Unless the quantity names an element, that atom can be of another element from one member to the next, as the one that binds comes first. Outside metals each face has its own zero, its vacuum level, so a change of binding energy between faces includes that of their potentials, and spectra wouldn't show it as it stands. Members can differ in their site and coverage, and their own records have the known errors."], "members": [{"member": "amorphous Al₂O₃ with 7.2 OH per nm²", "note": "2p3/2 of surface Al bonded to 5 O, and to O of the species", "r²SCAN": 0.79, "HSE06": 0.8, "PBEsol": 0.75}, {"member": "amorphous HfO₂ with 6.7 OH per nm²", "note": "4f7/2 of surface Hf bonded to 6 O, and to O of the species; its sort is unchecked against measurements", "r²SCAN": 0.29, "HSE06": 0.31, "PBEsol": 0.27}], "agreement": {"margin": 0.1, "all methods": {"on_each_member's_sign": {"agree": 2, "disagree": 0}, "on_each_pair's_order": {"agree": 1, "disagree": 0}}, "HSE06 against r²SCAN": {"on_each_member's_sign": {"agree": 2, "disagree": 0}, "on_each_pair's_order": {"agree": 1, "disagree": 0}, "mean_difference": 0.015, "mean_absolute_difference_as_percent_of_the_mean_size": 2.8, "mean_absolute_difference_in_changes_between_members_as_percent_of_their_mean_size": 2.0}, "PBEsol against r²SCAN": {"on_each_member's_sign": {"agree": 2, "disagree": 0}, "on_each_pair's_order": {"agree": 1, "disagree": 0}, "mean_difference": -0.03, "mean_absolute_difference_as_percent_of_the_mean_size": 5.6, "mean_absolute_difference_in_changes_between_members_as_percent_of_their_mean_size": 4.0}}}]}